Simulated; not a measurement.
{"formula": "Y2ScIn", "space_group": "P2_1/m", "property": "magnetic ordering temperature, exchange couplings and magnons", "method": {"name": "r²SCAN linear response, with a classical Monte Carlo", "program": "The DFT code and UppASD 6.0.2"}, "notes": ["The spins are turned slightly, with all the electrons free to relax, and the energy is mapped on E = −Σ J e·e over pairs of unit vectors, so a positive J favours parallel spins.", "The response is on a k-mesh of 200 points, with 172 empty bands and a smearing of 0.1 eV.", "The Curie–Weiss temperature is much rougher than an ordering temperature, and can have the wrong sign where couplings compete.", "A coupling's neighbours are the number of such pairs that an atom of its first site has, on average.", "An element's sites are numbered as they come in the structure."], "caution": "Some of these results are doubtful; see the notes after them.", "values": {"neel_temperature_K": 117, "mean_field_temperature_K": 152, "curie_weiss_temperature_K": 30, "model_keeps_the_order": true, "magnon_bandwidth_meV": 271, "fastest_magnon_speed_km_per_s": 56, "slowest_magnon_speed_km_per_s": 33, "mean_spins_with_what_they_induce_μB": {"Y1": 0.5, "Sc": 0.34}, "chief_couplings": [{"pair": "Sc–Sc", "distance_Å": 3.12, "neighbours": 2, "spins": "opposed", "J_meV": -3.66}, {"pair": "Y1–Sc", "distance_Å": 3.35, "neighbours": 1, "spins": "parallel", "J_meV": 6.51}, {"pair": "Y1–Sc", "distance_Å": 3.35, "neighbours": 1, "spins": "opposed", "J_meV": -1.22}, {"pair": "Y1–Sc", "distance_Å": 3.65, "neighbours": 2, "spins": "parallel", "J_meV": 1.0}, {"pair": "Y1–Sc", "distance_Å": 5.55, "neighbours": 2, "spins": "opposed", "J_meV": -3.09}, {"pair": "Y1–Sc", "distance_Å": 6.22, "neighbours": 2, "spins": "parallel", "J_meV": 2.46}, {"pair": "Y1–Sc", "distance_Å": 6.22, "neighbours": 2, "spins": "opposed", "J_meV": -1.19}, {"pair": "Y1–Y1", "distance_Å": 3.63, "neighbours": 2, "spins": "parallel", "J_meV": 6.82}, {"pair": "Y1–Y1", "distance_Å": 5.05, "neighbours": 2, "spins": "opposed", "J_meV": -0.91}, {"pair": "Y1–Y1", "distance_Å": 6.61, "neighbours": 2, "spins": "opposed", "J_meV": -1.81}]}, "structure": {"cell": {"a": 6.607, "b": 5.246, "c": 6.577, "beta": 101}, "sites": [["Y", "2e", 0.0683, 0.25, 0.3342], ["Y", "2e", 0.2952, 0.25, 0.8682], ["Sc", "2e", 0.5852, 0.25, 0.4186], ["In", "2e", 0.7716, 0.25, 0.8687]], "relaxed_in": "r²SCAN", "starting_structure": "a calculated one from the Alexandria database"}, "ground_state": {"method": "r²SCAN", "program": "dft", "energy_above_hull_meV_per_atom": 43, "magnetic_order": "antiferromagnetic"}, "notes_on_the_results": {"notes": ["No d or f shell in it has a moment of over 0.25 μB, so the model takes the atoms with the largest moments for its spins. Such moments needn't act as rigid spins, so its temperatures may be far off.", "In this calculation it is a metal. The moment on Y2 (0.12 μB) counts as induced, and not as a spin.", "All of one atom's couplings add up to: Y1 +44.4, Sc +32.4 meV. In such a sum each counts as positive where it favours this order. The model fades them out between 7 and 14 Å, and each sum is of the faded ones, though the chief couplings are given whole. In the model, parallel spins lie 17 meV per spin above this order, with the structure held.", "In the model this order is stable against every small turn, so no spiral, canting or other order lies lower.", "Moments this small change their size as they turn, which the model leaves out, so the temperatures may be wrong by a factor of two or more.", "The magnons are from linear spin-wave theory without anisotropy. The higher magnons would be broadened by the electrons' spin flips. The model holds these small moments at a fixed size, so its magnons may be far off.", "The remaining notes are on the crystal's structure and ground state.", "DFT often gives a metal weak moments that the real one lacks, so this one's may not be real."]}, "run_times": {"this_property": ["r²SCAN single point (16 atoms, 40 k-points, spin-polarised, light settings): 9 s on 16 vCPUs (AMD EPYC).", "r²SCAN single point with exchange couplings (16 atoms, 200 k-points, spin-polarised): 77 min on 16 vCPUs (AMD EPYC).", "UppASD, classical Heisenberg Monte Carlo temperature scan with the model's ground state and spin waves (8 spins and 800 couplings per cell, supercells of some thousands of spins): 25 s on 16 vCPUs (AMD EPYC).", "Together these used 21 vCPU-hours."]}}